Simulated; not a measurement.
{"material": "amorphous Ge₃₄Sb₁₉Te₄₇", "nominal_atomic_percent": {"Ge": 34.0, "Sb": 19.0, "Te": 47.0}, "how_its_cells_were_made": "A learned potential (a NEP) cooled 6 melts of about 100 atoms (starting temperature 1200 K) at 0.7 K/ps, under 0.3 GPa, and another, PET-MAD, annealed them. VASP, in r²SCAN+rVV10 without spin, then relaxed each glass's atoms and volume at 0 K. The melts were cooled under a load, which was chosen to bring six trial glasses near their measured densities. So fast a quench leaves more disorder than a real glass has, and the composition may really crystallise or unmix.", "cells": 6, "density": {"method": "The volume that VASP's r²SCAN+rVV10 gave after the learned potential's quench.", "known_error": "It was about 4% under the measured density in 32 chalcogenide glasses and films.", "g_per_cm3": 5.65}, "thermal_conductivity": {"method": "Calculated by the harmonic theory of Allen and Feldman, in r²SCAN+rVV10 without spin, by our plane-wave PAW DFT code. That relaxed each cell's atoms again at its volume, to 0.003 eV/Å, and found its force constants by perturbation theory, at 300 eV and Γ. They were interpolated to 4×4×4 wavevectors, with the long-ranged forces of the Born charges. Those forces are left out in cells 1, 2, 4, 5 and 6, where the filled and empty levels at that k-point, which may be a defect's, lie within 0.5 eV, and the levels there are smeared by 0.05 eV. A mode's diffusivity sums its couplings to the others by the heat flux, and we gave that sum's delta function a Gaussian's standard deviation of 0.3 to 0.31 meV, which is four spacings of the lower half of the modes. The modes have Bose–Einstein statistics, and the structure is frozen at every temperature. Anharmonicity, the long free paths of sound waves, any electrons' heat and a film's interfaces are left out.", "known_error": "It usually reads low, and it failed its check on changes. For about 35 chalcogenide glasses and films at room temperature, it gave a median of about 0.75 of the measured value, and 0.6 to 1.15 for eight in ten. Most bulk selenides read about 0.7, as did Ge₂Sb₂Te₅, the best-measured film, while one laboratory's films and two Te-rich glasses mostly read high. It followed the changes among bulk Ge–Ga–Se glasses, but among like tellurides it did worse than assuming none. Other temperatures are unchecked, and many such glasses soften or crystallise below 600 K.", "numerical_tests": "In tests on about ten chalcogenide cells, another k-point moved the value at 300 K by up to 4%, and the recommended 500 eV by about 1% at most. Leaving out the Born charges' forces lowered it by 2 to 6%. VASP's force constants, with our own sum, gave 7% more in one cell. Twice the atoms moved GeSe₂'s by −1 ± 3%.", "cautions": ["Some of these results are doubtful; see the notes after them."], "at_300_k_w_per_m_k": 0.159, "its_standard_error_over_the_cells": 0.005, "by_cell_at_300_k_w_per_m_k": {"1": 0.169, "2": 0.161, "3": 0.142, "4": 0.158, "5": 0.173, "6": 0.152}, "thermal_diffusivity_at_300_k_mm2_per_s": 0.125, "by_temperature_w_per_m_k": {"100 K": 0.149, "150 K": 0.155, "200 K": 0.157, "250 K": 0.158, "300 K": 0.159, "400 K": 0.16, "500 K": 0.16, "600 K": 0.16}, "notes_on_the_results": {"cautions": ["In cell 5, some interpolated modes away from Γ are imaginary, and are left out."]}}, "minimum_thermal_conductivity": {"method": "Cahill and Pohl's formula, for comparison, with the speeds of sound from Voigt's averages of VASP's r²SCAN+rVV10 elastic constants. For those a learned potential proposed how the ions follow a strain.", "known_error": "It reads high. For about 35 chalcogenides, the value at 300 K was a median 1.3 times the measured one, and 1.1 to 2.1 for eight in ten. Such cells' Young's moduli average about 14% under the measured ones, so the speeds are probably a little low.", "longitudinal_and_transverse_speeds_km_per_s": [2.5, 1.38], "at_300_k_w_per_m_k": 0.29, "at_high_temperature_w_per_m_k": 0.29}, "thermodynamics": {"method": "Our harmonic sums over the same r²SCAN+rVV10 modes of our DFT code, at constant volume.", "known_error": "They weren't checked against measurements. They leave out anharmonicity, expansion, the glass transition and the configurational entropy.", "heat_capacity_j_per_g_k": {"100 K": 0.184, "150 K": 0.207, "200 K": 0.217, "250 K": 0.222, "300 K": 0.225, "400 K": 0.227, "500 K": 0.229, "600 K": 0.23}, "vibrational_entropy_at_300_k_j_per_k_and_mole_of_atoms": 46.5, "zero_point_energy_mev_per_atom": 20.2}, "vibrations": {"method": "Our sums over the same harmonic r²SCAN+rVV10 modes and Allen–Feldman diffusivities of our DFT code, with the cells pooled. A participation ratio is 1 where all atoms share a mode's energy equally.", "known_error": "They weren't checked against measurements. In four cells of various glasses, VASP's wavenumbers agreed within about 5 cm⁻¹ (root mean square). So small a cell describes the lowest band poorly, and overstates a localised mode's participation ratio.", "columns": ["per cent of the modes", "their mean diffusivity in mm²/s", "per cent of the conductivity at 300 K", "their mean participation ratio at Γ", "per cent of the infrared intensity at Γ, by the Born charges of cell 3"], "by_wavenumber_per_cm": {"0 to 20": [2.3, 0.553, 10.6, 0.34, 0.6], "20 to 40": [10.2, 0.3, 25.2, 0.46, 4.9], "40 to 60": [15.3, 0.213, 26.7, 0.49, 7.8], "60 to 80": [15.1, 0.151, 18.6, 0.47, 10.4], "80 to 100": [9.5, 0.088, 6.7, 0.33, 6.7], "100 to 120": [6.3, 0.063, 3.2, 0.23, 16.6], "120 to 140": [7.7, 0.054, 3.3, 0.22, 12.6], "140 to 160": [9.7, 0.04, 3.1, 0.22, 13.8], "160 to 180": [8.7, 0.023, 1.6, 0.15, 9.3], "180 to 200": [5.0, 0.012, 0.5, 0.07, 7.1], "200 to 220": [4.9, 0.01, 0.4, 0.06, 6.5], "220 to 240": [3.1, 0.006, 0.1, 0.05, 2.1], "240 to 260": [1.4, 0.002, 0.0, 0.04, 1.4], "260 to 280": [0.5, 0.0, 0.0, 0.03, 0.1], "280 to 300": [0.2, 0.0, 0.0, 0.03, 0.1], "300 to 320": [0.1, 0.0, 0.0, 0.02, 0.0]}}, "run_times": ["r²SCAN+rVV10 relaxation, perturbation theory and Allen–Feldman sums in our DFT code, 5 runs (97 to 103 atoms): 862 to 3,334 s each on 16 vCPUs (AMD EPYC).", "r²SCAN+rVV10 relaxation, perturbation theory with a field and Allen–Feldman sums in our DFT code (97 atoms): 1,034 s on 16 vCPUs (AMD EPYC)."]}